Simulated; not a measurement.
{"formula": "C14H14CdN4S2", "space_group": "P2_1/c", "property": "spin–orbit splittings at the band edges", "method": {"name": "r²SCAN with spin–orbit coupling", "program": "dft", "known_error": "In our tests on 11 semiconductors with no atom heavier than tellurium, r²SCAN's split-off energies were typically 5% under the measured ones (in Carrier and Wei, arXiv:cond-mat/0403409), while its gaps are usually too narrow, and its spin splittings have had only one test against measurement (Sakano et al., arXiv:1205.3005)."}, "notes": ["The bands, and so the gap, were made self-consistent with spin–orbit coupling, with no atom moved.", "The crystal has an inversion, which with time reversal keeps every level twofold, so no band's spins are split.", "Coordinates of k are in the reciprocal axes of the conventional cell.", "The remaining notes are on the crystal's structure and ground state.", "The gap in r²SCAN+rVV10 is typically 20 to 30% too narrow, by our tests."], "structure": {"cell": {"a": 10.998, "b": 5.756, "c": 12.876, "beta": 101.73}, "sites": [["Cd", "2a", 0, 0, 0], ["C", "4e", 0.0886, -0.0054, 0.4031], ["C", "4e", 0.2656, 0.239, 0.7148], ["C", "4e", 0.2717, 0.0914, 0.1386], ["C", "4e", 0.347, 0.0518, 0.7261], ["C", "4e", 0.3583, 0.1115, 0.0737], ["C", "4e", 0.434, 0.0307, 0.6617], ["C", "4e", 0.4389, 0.2004, 0.5856], ["N", "4e", 0.0862, 0.1782, 0.4417], ["N", "4e", 0.1849, 0.5933, 0.6226], ["H", "4e", 0.156, 0.6376, 0.6905], ["H", "4e", 0.1977, 0.2541, 0.765], ["H", "4e", 0.2196, 0.7381, 0.5941], ["H", "4e", 0.3428, 0.5784, 0.2862], ["H", "4e", 0.3606, -0.0188, 0.0132], ["H", "4e", 0.4978, 0.6148, 0.172], ["H", "4e", 0.5063, 0.1866, 0.5351], ["S", "4e", 0.0949, 0.7378, 0.3501]], "relaxed_in": "r²SCAN+rVV10", "starting_structure": "a measured one from the Crystallography Open Database"}, "values": {"r²SCAN_gap_without_the_coupling_eV": 3.92, "r²SCAN_gap_with_the_coupling_eV": 3.92, "valence_top_at": "Γ", "conduction_bottom_at": "near k = (0.08, 0, 0.25)", "valence_spin_splitting_meV": 0, "valence_spin_splitting_coefficient_α_eV_Å": 0, "conduction_spin_splitting_meV": 0, "conduction_spin_splitting_coefficient_α_eV_Å": 0}, "ground_state": {"method": "r²SCAN+rVV10", "program": "dft", "energy_above_hull_meV_per_atom": 196, "magnetic_order": "none"}, "notes_on_the_results": {"notes": ["Without the coupling, neither edge is a threefold level that lies clear of the other bands, so no split-off energy is given.", "The remaining notes are on the crystal's structure and ground state.", "Its volume ends 5% smaller than in the measured structure from which it began. The calculation leaves out thermal and zero-point expansion."]}, "run_times": {"this_property": ["r²SCAN single point, 2 runs (70 atoms): 9 s (16 k-points) and 20 s (60 k-points) on 16 vCPUs (AMD EPYC).", "r²SCAN single point with band energies, 2 runs (70 atoms, 16 k-points): 22 s (bands at 31 k-points) and 27 s (bands at 46 k-points) on 16 vCPUs (AMD EPYC).", "r²SCAN+SOC single point with band energies (70 atoms, 16 k-points, with a search for the band edges over many further k-points): 34 s on 16 vCPUs (AMD EPYC).", "Together these used 30 vCPU-minutes."]}}